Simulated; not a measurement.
{"formula": "Fe2As", "space_group": "P4/nmm", "property": "sound speeds, the Debye temperature, and rough estimates of the thermal conductivity", "method": {"name": "Christoffel's equation for sound, starting from the crystal as relaxed in rev-vdW-DF2", "program": "VASP 6.6.1", "run_in": "rev-vdW-DF2", "by_quantity": ["Debye temperature, longitudinal speed of sound, transverse speed of sound: rev-vdW-DF2, from the elastic constants"], "in_general": "The elastic constants, from strained cells in the ground state's own method, give the speeds and the Debye temperature. Cahill's model gives the conductivity of a glass, and Slack's formula a rough one for the crystal, with no scattering calculated and the anharmonicity guessed from Poisson's ratio. In our test on 51 measured crystals, with r²SCAN's elastic constants, Slack's was typically off by a factor of 2.6, either way. The ground state's own program gives the stresses. Our own scripts fit the elastic constants to them, and apply the published formulas."}, "values": {"longitudinal_sound_speed_of_a_polycrystal_in_km/s": 5.01, "shear_sound_speed_of_a_polycrystal_in_km/s": 2.2, "Debye_mean_of_the_sound_speeds_in_km/s": 2.45, "highest_sound_speed_in_any_direction_in_km/s": 6.09, "lowest_sound_speed_in_any_direction_in_km/s": 1.67, "acoustic_impedance_of_a_polycrystal_in_MRayl": 41.3, "Debye_temperature_from_the_elastic_constants_in_K": 314, "least_lattice_thermal_conductivity_at_300_K_by_Cahill's_model_in_W/(m_K)": 0.87, "lattice_thermal_conductivity_at_300_K_by_Slack's_formula_in_W/(m_K)": null}, "structure": {"origin_choice": 2, "cell": {"a": 3.597, "c": 5.816}, "sites": [["Fe", "2a", 0.75, 0.25, 0], ["Fe", "2c", 0.25, 0.25, 0.3268], ["As", "2c", 0.25, 0.25, 0.733]], "relaxed_in": "rev-vdW-DF2", "starting_structure": "a measured one from the Crystallography Open Database"}, "notes_on_the_results": {"notes": ["Sound, from the elastic constants by VASP's rev-vdW-DF2: in a polycrystal 5.01 km/s lengthwise and 2.20 in shear, from a bulk modulus of 154 GPa, a shear modulus of 39.7 GPa and a density of 8.24 g/cm³. Its acoustic impedance is 41.3 MRayl.", "The three waves' speeds in km/s are 4.96, 2.62 and 1.67 along a; 6.09, 1.67 and 1.67 along c. Over all directions they range from 1.67 to 6.09.", "Debye temperature: 314 K, from a mean speed of 2.45 km/s, which is over the single crystal's directions and weights the slowest waves most.", "Cahill's model gives 0.87 W/(m K) at 300 K for the conductivity that its lattice would have as a glass, which is roughly the least that it could have.", "In rev-vdW-DF2 it is a metal, whose electrons carry and scatter heat, so Slack's estimate is left out."]}, "run_times": {"this_calculation": ["The learned potential PET-OMat, finite-difference Hessian to precondition DFT's relaxation, 5 runs (12 atoms): 10 to 11 s each on 4 vCPUs (Intel Xeon), summing to 54 s.", "VASP, rev-vdW-DF2 relaxation in a fixed cell for the elastic constants, 5 runs (12 atoms, 1,280 k-points, spin-polarised): from 17 min (2 steps) to 4.4 h (5 steps) on 16 vCPUs, summing to 11 h.", "Together these used 173 vCPU-hours."]}}